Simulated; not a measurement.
{"formula": "Ni2InGa5", "space_group": "Immm", "property": "optical response and colour of a metal", "method": {"name": "r²SCAN", "program": "dft", "known_error": "In our tests on 21 metals, its reflectance near 633 nm missed the measured one by 4 percentage points in the median, but by 19 to 28 in copper, TiN and AuAl₂, and in an earlier test by 38 in VN."}, "notes": ["The spectrum is that of independent particles, without local fields or spin–orbit coupling. The free electrons' damping isn't calculated, but taken as 0.1 eV. The transitions between bands are smeared by 0.1 eV, and their lifetimes, which would smooth peaks and dips, are left out.", "A reflectance is a flat surface's at normal incidence, and the colour is that of its mirror reflection in daylight. They and ε are means over polarisations. The film is free-standing and has that mean ε, and the sunlight is AM1.5G. The sphere is far smaller than the wavelength, and a value for a range is a mean over photon energy. The dip is the lowest clear local minimum from 390 to 750 nm, and its place is only rough.", "The lowest plasmon is taken as the first energy at which ε₁ rises through zero with an ε₂ under 2, or under 5 if that zero is sharp. The strongest peak of energy loss can lie far higher. Over 8 eV ε₁ often grazes zero, so the plasmon can be many eV wide, and another zero could have counted. Its energy hasn't been tested against measurement."], "values": {"unscreened_plasma_energy_of_free_electrons_eV": 5.91, "least_unscreened_plasma_energy_over_polarisations_eV": 4.29, "polarisation_of_plasmon_and_onset": "along a", "lowest_plasmon_eV": 14.47, "interband_onset_eV": null, "reflectance_percent": {"450 nm": 56, "550 nm": 64, "633 nm": 67, "650 nm": 66}, "permittivity_at_633_nm": {"ε1": -8.2, "ε2": 30}, "dip_in_reflectance": {"wavelength_nm": 460, "reflectance_percent": 56}, "interband_ε2": {"0.5 eV": 65, "0.75 eV": 64, "1 eV": 53, "1.25 eV": 41, "1.5 eV": 33, "2 eV": 28, "3 eV": 21, "5 eV": 7.1}, "plasmonic_quality_−ε1/ε2_at_633_nm": 0.28, "colour_CIELAB": {"L*": 84, "a*": 0, "b*": 6, "C*": 6}, "sunlight_absorbed_by_an_opaque_piece_percent": 32, "daylight_through_a_10_nm_film_percent": 17, "width_of_hyperbolic_range_eV": 0.0, "absorption_of_a_small_sphere_in_water_um2_per_um3": {"400 to 700 nm": 12, "700 to 1350 nm": 3.1}, "mean_interband_ε2_from_800_to_2500_nm": 51}, "structure": {"cell": {"a": 3.733, "b": 7.798, "c": 8.638}, "sites": [["Ni", "4i", 0, 0, 0.2269], ["In", "2b", 0, 0.5, 0.5], ["Ga", "2c", 0.5, 0.5, 0], ["Ga", "8l", 0, 0.3134, 0.1592]], "relaxed_in": "r²SCAN", "starting_structure": "a calculated one from the Alexandria database"}, "ground_state": {"method": "r²SCAN", "program": "dft", "energy_above_hull_meV_per_atom": 112, "magnetic_order": "none"}, "notes_on_the_results": {"notes": ["The free electrons' plasma energy is 5.91 eV (6.8 along a, 4.3 along b and 6.3 along c). The plasmon is given for light polarised along a, where the crystal conducts best. With the transitions between bands, the lowest plasmon lies at 14.47 eV, where that polarisation's ε₁ rises through zero and ε₂, with the free electrons' part, is 0.32.", "For light polarised along a, the ε₂ of the transitions between bands is already over 1 at 0.3 eV, the lowest energy that is looked at, so no onset is given. A clear window, in which it stays under 1 just above the plasmon, is looked for only where the plasmon lies under 5 eV.", "At 633 nm, by axis, ε is −15 + 26i along a, 2.2 + 37i along b and −12 + 26i along c. Depending on the polarisation, it reflects 70% along a, 62% along b and 68% along c, a contrast of 7 points by the unrounded values.", "The absorption of a small sphere of it in water has no strong, clear peak between 0.5 and 5 eV, but rises to 54 μm² per μm³ by 5 eV. The sphere's plasmon needs ε₁ near −3.5 and a small ε₂.", "From 0.61 eV to 2.03 eV, ε₁ is negative for one polarisation and positive for another, and that is the widest of several such stretches. But to count as hyperbolic it has to be larger in size than ε₂ in both, and no such range is 0.05 eV wide. Within that stretch it comes nearest at 0.88 eV, where ε is −32 + 58i along a, 14 + 43i along b and −60 + 80i along c."]}, "run_times": {"this_property": ["r²SCAN single point with independent-particle optics (8 atoms, 540 k-points, 270-point k-mesh for the optics, 108 bands, k·p interpolation between the k-points): 2.7 min on 4 vCPUs (Intel Xeon)."]}}